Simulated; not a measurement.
{"formula": "Rb3NdTb2S6", "space_group": "C2/m", "property": "Bader charges", "method": {"name": "r²SCAN+rVV10, with Bader's analysis of the density", "program": "our DFT code", "known_error": "In our tests on ten compounds of lanthanides with 4f in the core, our DFT code's charge on the lanthanide was 0.03 to 0.08 e higher than VASP's, and no other element's differed by more."}, "notes": ["A Bader charge is not an oxidation state: in a salt it's usually smaller, and in an alloy it also counts how the atoms share the space.", "Our own script averages the atoms' charges, and gives any maximum of the density on a bond between two like atoms of a non-metal or metalloid to those atoms.", "The remaining notes are on the crystal's structure and ground state.", "Nd and Tb are calculated as trivalent, with their 4f electrons held in the core, so those moments and levels are left out. Their PAW files are pslibrary's, regenerated with an added f projector that was set by agreement with VASP.", "The gap in r²SCAN+rVV10 is usually too narrow, but the 4f levels that are left out, above all Pr's and Tb's, can really lie inside a wide gap, and make the real one narrower still."], "structure": {"cell": {"a": 7.108, "b": 12.312, "c": 7.98, "beta": 107.28}, "sites": [["Rb", "2a", 0, 0, 0], ["Rb", "4g", 0, 0.3347, 0], ["Nd", "2d", 0, 0.5, 0.5], ["Tb", "4h", 0, 0.1668, 0.5], ["S", "4i", 0.2244, 0, 0.6961], ["S", "8j", 0.236, 0.3295, 0.6965]], "relaxed_in": "r²SCAN+rVV10", "starting_structure": "a calculated one from the Alexandria database"}, "values": {"mean_charges_e": {"Rb": 0.8, "Nd": 1.96, "Tb": 1.97, "S": -1.38}, "mean_basin_volumes_Å3": {"Rb": 27.4, "Nd": 19.1, "Tb": 16.4, "S": 33.2}}, "ground_state": {"method": "r²SCAN+rVV10", "program": "our DFT code", "energy_above_hull_meV_per_atom": 3, "magnetic_order_without_4f_moments": "none"}, "run_times": {"this_property": ["Our DFT code, r²SCAN+rVV10 single point with Bader charges (12 atoms, 108 k-points): 13 s on 16 vCPUs (Intel Xeon)."]}}